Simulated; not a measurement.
{"film": "Mo", "face": "Mo(110)", "precursor": "MoBr4", "co_reactants": ["HCHO"], "about": "A calculated cycle of thermal atomic layer deposition (ALD), in growth on one face of the film itself, so it says nothing of nucleation on another material. Its values are calculated, and use a measurement only where they say so. The precursor and the process may never have been tried, and volatility wasn't calculated. * marks an adsorbed species, (g) a gas and (s) a solid. Formulas show which atoms are joined, and no multiple bonds.", "caveat": "In rev-vdW-DF2's tests of this slab with Cl, CO and an adatom, a finer k-mesh than the energies' moved an energy of adsorption by up to 0.03 eV (1.5%), a wider cell (where the site was the same) by 0.02 eV (0.8%), and more held layers by 0.02 eV (0.9%), where the percentages are of those energies' mean size.", "series": ["Thermal ALD on Mo(110) with HCHO, in which the metal's precursor changes", "Thermal ALD on Mo(110) from MoBr4, in which the co-reactant changes", "Thermal ALD from MoBr4 and HCHO, in which the film or its face changes"], "conditions": "MoBr4 at 10 Pa for 2 s, then HCHO at 100 Pa for 10 s, each followed by 5 s in vacuum.", "method": {"slab": "The slab was cut from the crystal at rev-vdW-DF2's lattice (a = 3.149 Å), and is 6.7 Å thick, with its lowest 50% of atoms held.", "dft": "Plane-wave PAW DFT in our DFT code. Each adsorbed fragment and each step was calculated alone on a slab about 11 to 14 Å wide. Learned potentials proposed poses and paths, and rev-vdW-DF2 gave the structures and the adsorbates' harmonic vibrations. r²SCAN+rVV10, optB88-vdW and RPBE are single points on those. optB88-vdW is close kin to rev-vdW-DF2, so their agreement shows little. RPBE has no dispersion, and can leave a molecule unbound on those structures, which acts as a false barrier to its landing, so its kinetics means little for bulky precursors.", "network": "The steps were listed by rule: the loss of each ligand, the scissions of small fragments, chosen transfers of H and of ligands, and the ways to volatile products. A step outside that list may be faster. A metal complex or silane that any of our cycles doses is taken only in the pose in which it lands, even where a step makes it on the face. Some have a form that is lower by 0.2 to about 2 eV, so such a step can be far too slow. No step here joins C* to C2*, which can matter. ", "rates": "Harmonic transition-state theory, on the adsorbates' own modes less a saddle's lowest, with those under 50 cm⁻¹ raised to that, and ideal gases with their full entropy. There's no tunnelling, and equivalent paths count once. Diffusion and a molecule's landing in its adsorbed state are assumed to have no barrier. An atom joins or leaves a solid, with no barrier, as a bare adatom. On a flat face a lone one usually lies well above the solid, so the last ligand may leave more easily at a real step or island. A metal atom can also do so with one of the face's O, as at a kink, and in a further run with one halogen. Either can give etching, which may or may not be real. Where DFT's layers of a compound film's own elements, or of Al or Zn, gather into islands, atoms also pass straight between those and the solids, which can speed etching as well as growth, though a step's values are a lone adatom's. Other atoms first have to leave theirs.", "simulation": "Our own mean-field rate equations, with 15 sites a nm² and nothing fitted to measurements, ran from the clean face for up to 100 cycles. Residues can go on building up for thousands, so even a growth that isn't marked as still changing may later fall, or stop. By-products never return, one with a metal, Si or B but no C or H leaves no faster than its vapour pressure in that functional allows (where it isn't also a reactant, and the calculated solids and 100 Pa of O2 can make it up; RPBE's is often many powers of ten above the others', and can give false etching), and the face keeps its structure. In a cycle, residues stay on top and block the face, and a solid that their chemical potentials favour is only noted. The precursor was also run by itself, on the steps that all its cycles on this face share, and once more with its metal's carbides, nitrides, oxides and phosphides free to grow and one atomic layer of the film within reach. Any carbon of its own can also become graphite, with no barrier, in a third such run, and in no other. In those three its own O, and its N except on a nitride, are crowded as its other fragments are. No other solid has a surface of its own, so the model can miss the growth of an oxide that ends a real window. The cycles ended sooner only where they repeated exactly, or were very slow to integrate. Any others are marked as still changing if their deposit varied by over 5% plus 0.005 atoms a nm² in the last 30, unless they swing. A swing's mean can depend on the time steps. Bare foreign adatoms that are under 1e-20 a site name no solid, unless the face also holds islands of them, or bare carbon chains.", "crowding": "A fragment's binding weakens as in DFT's layers of it, or of one with the same two or more atoms other than H, and steeply beyond the densest, which a small cell can make too sharp for a large ligand. Any other, and NH3, is raised by the layer's spreading pressure times its van der Waals footprint, and if it's volatile by at most its binding. Any attraction in DFT's layers is left out, unless single atoms gather into islands. A gas with a calculated vapour pressure counts as volatile above 1e-4 Pa, a sharp switch that can itself start or stop the growth. Only this cycle's own layers lend their curves, so another cycle on this face may crowd the same fragment differently. A molecule that may lie on top of the layer takes almost no room, so one that evaporates slowly can pile up past a layer. A metal complex's saddle is raised as its reactants are, and any other by the mean of its two sides. There are no hydrogen bonds between unlike species, so NH3 and H2O are hindered too much. In 5678 of our rev-vdW-DF2 calculations of a fragment or a saddle in a layer of another, made after this rule was chosen, the mean rise was 0.52 eV, and 0.80 eV by this rule, whose mean error was 0.50 eV (77% of the rises' mean size). 40% of those layers were of O, CO, Cl or F, and 75% on pure metals. A full layer can jam, since a step's products need their whole size in it, which can give a false lack of growth. Growth can be very sensitive to those sizes: making one residue 7% smaller cut one cycle's a hundredfold, and giving fragments that differ only in H their own sizes, in place of one, moved some onsets by over 200 K, in several functionals alike. The model also assumes that H crowds only H, that bare metal atoms crowd only each other, that a co-reactant's own O, N, halogen, Si, B, Al or Zn species crowd only each other (but for O beside a halide or oxide precursor), and that all the rest crowd each other. In DFT's layers those groups do crowd each other. The assumption stands in for a real layer's defects and for reactions on top of it, so the groups' amounts can add up to more than a real face holds. One further run has a single group."}, "checks_against_measurements": ["This model missed our pass mark against published processes (70% of each outcome right, and temperatures within 50 K, better than guessing their median and 75% in order). So did an earlier version, whose cases guided its changes. It ran at its own doses, on flat faces, and is fitted to no case, but wasn't built blind to any. Growth counted, self-limited or not, at any temperature that the paper tried, unless one foreign solid stayed favoured. The figures are rev-vdW-DF2's. Its new cases are too few for a pass. Of 6 processes that grew the metal, it grew it in 3, but all of those are just old cases with one more dose. In 6 that grew an oxide or a nitride, it grew no metal, but nothing else either. For 7 precursors, its temperatures of decomposition were a mean 219 K from the published ones (42% of the absolute temperature; +162 K with its sign), or 120 K (23%; +40 K) if their carbon can become graphite, against 85 K for guessing their median. Many of the published ones are only upper bounds, and one is disputed. On the old cases, which are no test of the changes, it grew the metal in 19 of the 24 that did (RPBE in 4, and rev-vdW-DF2 in 2 if every adsorbate crowds every other), and wrongly in 3 of the 11 that didn't. It was off by 78 K (16%; +58 K) in 18 lowest reported temperatures of growth, against 47 K for guessing, and by 267 K (50%; +255 K) in 8 of decomposition, or 126 K (24%; +37 K) with graphite, against 86 K. Temperatures outside 50 to 650 °C count as those ends, and without graphite 9 of the 15 precursors didn't decompose below 650 °C. Most of the processes that grew the metal burn the ligands of Ru, Rh or Ir, and none confirms the model's growth from a chloride, or of a silicide or an aluminide.", "Against the tabulated enthalpies of 26 whole reactions of 12 precursors (halides, carbonyls and RuO₄), for each molecule of precursor, the mean absolute error was 1.57 eV (47% of the mean size) in rev-vdW-DF2, 1.59 (47%) in r²SCAN+rVV10, 1.94 (57%) in optB88-vdW and 1.76 (52%) in RPBE. Every one was too far uphill in every method, so the methods' spread doesn't show this error. VASP repeated three of them in all but RPBE, and was a further 0.05 to 0.36 eV uphill (2% to 13% of the error). In rev-vdW-DF2, 93 differences between them of over 0.3 eV (5.1 on average) were 15% off, and 95% had the right sign. So rev-vdW-DF2 missed our pass mark (0.5 eV and 15%). For 3 that burn two precursors' ligands, the mean absolute error was 5.53 eV (8.9% of the mean size) in rev-vdW-DF2, 4.46 (7.1%) in r²SCAN+rVV10, 5.67 (9.1%) in optB88-vdW and 4.88 (7.8%) in RPBE. So rev-vdW-DF2 missed our pass mark (the same).", "Against 15 barriers of small molecules on Ru, Rh, Ir and NiAl, derived from measurements (three are those of functionals that match molecular beams, one of them RPBE), the mean absolute error was 0.41 eV (46% of the mean size) in rev-vdW-DF2, 0.50 (55%) in r²SCAN+rVV10, 0.35 (39%) in optB88-vdW and 0.16 (18%) in RPBE. On average rev-vdW-DF2 put the 7 from the gas 0.56 eV (77%) too low, the 5 splittings on the surface 0.29 eV (31%) too low and the 3 recombinations 0.28 eV (22%) too high. In rev-vdW-DF2, 29 differences between them of over 0.2 eV (0.87 on average) were 58% off, and 86% had the right sign. So rev-vdW-DF2 missed our pass mark (0.2 eV and 25%, with differences under 50% off and 85% right in sign). RPBE met it. Trends between faces are barely tested. No measured case had a halogen, a precursor or a large ligand, or was on Mo or a silicide.", "Against 9 binding energies of H, O and small molecules on Ru, Rh and Ir, derived from measurements, the mean absolute error was 0.33 eV (29% of the mean size) in rev-vdW-DF2, 0.49 (43%) in r²SCAN+rVV10, 0.33 (29%) in optB88-vdW and 0.29 (25%) in RPBE. In rev-vdW-DF2, all of them were too strong. RPBE's error is mostly that of NH₃ and two alkanes, which it binds too weakly or not at all. In rev-vdW-DF2, 7 differences between them of over 0.2 eV (0.61 on average) were 25% off, and 100% had the right sign. So rev-vdW-DF2 missed our pass mark (0.2 eV and 25%, with differences under 50% off and 85% right in sign). Trends between faces are barely tested. No measured case had a halogen, a precursor or a large ligand, or was on Mo or a compound."], "this_network": {"fragments": 49, "steps": {"with a saddle": 69, "with no saddle on their lowest proposed path": 3, "with an estimated top": 6, "dropped, since a fragment of theirs falls apart by itself": 2}, "layers": 11}, "how_steps_are_given": "Each functional's list is the reaction energy and the barrier (electronic, in eV), and log10 of the rate constant per second at 200, 300 and 400 °C. All are for the bare face, and count from reactants that lie apart, so crowding changes them. A rate is the constant times each reactant's coverage, and a landing's is for one site at its dose's pressure. The bonds and the prefactor are rev-vdW-DF2's, and the prefactor goes with the electronic barrier at 300 °C. The lists of fastest steps rank only scissions, chosen transfers and desorption, and not additions or most other reverse steps, which may be faster.", "cycle": {"simulation": "rev-vdW-DF2's at 400 °C", "outcome": "no growth of Mo, with solid C favoured", "route": "A closed route for one unit of film, which doesn't run at any useful rate. It's pieced together from the commonest steps in any of that simulation's cycles, with a preference for taking up a co-reactant and for ordinary by-products.", "net": {"reaction": "MoBr4(g) + 2 HCHO(g) → Mo(s) + 2 CO(g) + 4 HBr(g)", "electronic energy, and free energy at 200, 300 and 400 °C with each gas at 1 bar, in eV": {"rev-vdW-DF2": [1.65, -0.53, -0.91, -1.28], "r²SCAN+rVV10": [2.15, -0.03, -0.41, -0.78], "optB88-vdW": [1.9, -0.28, -0.65, -1.03], "RPBE": [1.74, -0.44, -0.82, -1.19]}, "agreement": "The functionals agree on the sign at 300 °C, where they differ by up to 0.50 eV, or 72% of its mean size.", "by_other_methods": {"about": "Enthalpy at 298 K, partly from measurement. The gases and the solid's free atoms are in each method, in Gaussians, with rev-vdW-DF2's vibrations. The atoms condense by their elements' measured enthalpies of sublimation (CRC Handbook, 2000), and a compound forms from its elements in rev-vdW-DF2. It has no spin–orbit coupling, whose lowering of a heavy atom would put deposition further downhill. No rate or simulation uses it. Against the tabulated enthalpies of 12 reductions of gaseous halides and oxides by H₂, the mean absolute error was 0.46 eV (20% of the mean size) in ωB97M-V, 0.55 (23%) in ωB97M(2) and 0.35 (15%) in CCSD(T). So ωB97M-V missed our pass mark (0.5 eV and 15%). On the 26 reactions by which the slabs' methods were checked, the mean absolute error was 0.72 eV (21% of the mean size) in ωB97M-V, 0.85 (25%) in ωB97M(2) and 0.32 (9.4%) in CCSD(T). On the 3 that burn ligands, the mean absolute error was 1.68 eV (2.7% of the mean size) in ωB97M-V, 1.68 (2.7%) in ωB97M(2) and 0.32 (2.1%) in CCSD(T) (on the 1 that gave a value). No scored case had Rh or Ir.", "enthalpy_at_25_°C_eV": {"CCSD(T)": -0.2, "ωB97M-V": -0.28, "ωB97M(2)": 0.14}}}, "doses": [{"dose": "MoBr4", "sum": "MoBr4(g) → Mo(s) + 4 Br*", "steps": [{"step": "MoBr4(g) → MoBr4*", "rev-vdW-DF2": [-6.38, 0.0, 3.6, 3.6, 3.5], "r²SCAN+rVV10": [-6.63, 0.0, 3.6, 3.6, 3.5], "optB88-vdW": [-6.23, 0.0, 3.6, 3.6, 3.5], "RPBE": [-4.08, 0.0, 3.6, 3.6, 3.5]}, {"step": "MoBr4* → MoBr2* + 2 Br*, with no saddle by assumption", "note": "Many starts of MoBr4* fell apart as they relaxed on the learned potential PET-MAD, so the simulation lets it split and rejoin with no saddle, beside any path that has one. DFT didn't test that.", "reaction_energy_eV": {"rev-vdW-DF2": -0.76, "r²SCAN+rVV10": -0.69, "optB88-vdW": -0.8, "RPBE": -1.07}}, {"step": "MoBr2* → MoBr* + Br*", "rev-vdW-DF2": [-0.09, 0.23, 10.0, 10.5, 10.8], "r²SCAN+rVV10": [-0.15, 0.16, 10.8, 11.1, 11.3], "optB88-vdW": [-0.06, 0.29, 9.4, 9.9, 10.3], "RPBE": [-0.02, 0.43, 7.9, 8.7, 9.3], "bonds_at_the_saddle": "Mo–Br 3.33 Å", "log10_prefactor": 12.5}, {"step": "MoBr* → Mo* + Br*", "note": "Its lowest proposed path had no saddle. Any further barrier is the height of a pose on that path over the lowest one.", "rev-vdW-DF2": [-0.31, 0.0, 13.0, 13.1, 13.1], "r²SCAN+rVV10": [-0.32, 0.0, 13.0, 13.1, 13.1], "optB88-vdW": [-0.29, 0.0, 13.0, 13.1, 13.1], "RPBE": [-0.22, 0.0, 12.9, 12.8, 12.7], "log10_prefactor": 13.1}, {"step": "Mo* → Mo(s)", "reaction_energy_eV": {"rev-vdW-DF2": -1.12, "r²SCAN+rVV10": -1.18, "optB88-vdW": -1.03, "RPBE": -0.99}}]}, {"dose": "HCHO", "sum": "2 HCHO(g) + 4 Br* → 2 CO(g) + 4 HBr(g)", "steps": [{"step": "HCHO(g) → HCHO*", "times": "2", "rev-vdW-DF2": [-2.39, 0.0, 5.2, 5.1, 5.1], "r²SCAN+rVV10": [-2.68, 0.0, 5.2, 5.1, 5.1], "optB88-vdW": [-2.33, 0.0, 5.2, 5.1, 5.1], "RPBE": [-1.57, 0.0, 5.2, 5.1, 5.1]}, {"step": "HCHO* → HCO* + H*", "times": "2", "rev-vdW-DF2": [-0.46, 0.41, 9.9, 10.5, 10.9], "r²SCAN+rVV10": [-0.49, 0.43, 9.7, 10.3, 10.8], "optB88-vdW": [-0.44, 0.43, 9.6, 10.3, 10.7], "RPBE": [-0.42, 0.42, 9.8, 10.4, 10.8], "bonds_at_the_saddle": "C–H 1.62 Å", "log10_prefactor": 14.1}, {"step": "HCO* → CO* + H*", "times": "2", "rev-vdW-DF2": [-0.12, 0.67, 7.5, 8.6, 9.4], "r²SCAN+rVV10": [-0.16, 0.69, 7.3, 8.4, 9.2], "optB88-vdW": [-0.1, 0.7, 7.2, 8.3, 9.2], "RPBE": [-0.27, 0.53, 9.0, 9.8, 10.4], "bonds_at_the_saddle": "C–H 1.42 Å", "log10_prefactor": 14.5}, {"step": "CO* → CO(g)", "times": "2", "rev-vdW-DF2": [1.97, 1.97, -4.7, -1.1, 1.4], "r²SCAN+rVV10": [2.17, 2.17, -6.7, -2.8, -0.1], "optB88-vdW": [1.91, 1.91, -4.0, -0.5, 1.8], "RPBE": [1.45, 1.45, 0.9, 3.5, 5.3], "log10_prefactor": 16.2}, {"step": "Br* + H* → HBr*", "times": "4", "rev-vdW-DF2": [2.56, 2.64, -13.7, -8.8, -5.3], "r²SCAN+rVV10": [2.78, 2.86, -16.1, -10.8, -7.0], "optB88-vdW": [2.56, 2.62, -13.5, -8.6, -5.2], "RPBE": [2.48, 2.48, -12.5, -7.8, -4.5], "bonds_at_the_saddle": "Br–H 1.47 Å", "log10_prefactor": 14.4}, {"step": "HBr* → HBr(g)", "times": "4", "rev-vdW-DF2": [0.52, 0.52, 9.7, 10.5, 11.1], "r²SCAN+rVV10": [0.58, 0.58, 9.0, 9.9, 10.6], "optB88-vdW": [0.5, 0.5, 9.8, 10.6, 11.2], "RPBE": [-0.05, 0.0, 13.0, 13.1, 13.1], "log10_prefactor": 15.1}]}]}, "competing_reactions": {"fastest_steps_of_each_reactant_and_ligand": {"MoBr4*": [{"step": "MoBr4* → MoBr2* + 2 Br*, with no saddle by assumption", "values": "as above"}, {"step": "MoBr4* → MoBr* + 3 Br*", "note": "Its top isn't a converged saddle, but is held where a learned potential's was. In DFT further bonds parted beyond its top. No minimum was found for MoBr3*, whose pieces stand for it.", "rev-vdW-DF2": [-0.85, 0.0, 12.1, 12.1, 12.1], "r²SCAN+rVV10": [-0.84, 0.0, 12.2, 12.1, 12.1], "optB88-vdW": [-0.86, 0.0, 12.1, 12.1, 12.1], "RPBE": [-1.09, 0.0, 12.1, 12.1, 12.1], "log10_prefactor": 12.1}, {"step": "MoBr4* → MoBr4(g)", "rev-vdW-DF2": [6.38, 6.38, -49.0, -37.4, -29.2], "r²SCAN+rVV10": [6.63, 6.63, -51.6, -39.5, -31.0], "optB88-vdW": [6.23, 6.23, -47.4, -36.1, -28.1], "RPBE": [4.08, 4.08, -24.5, -17.1, -12.0], "log10_prefactor": 18.7}], "HCHO*": [{"step": "HCHO* → HCO* + H*", "values": "as above"}, {"step": "HCHO* → CH2* + O*", "rev-vdW-DF2": [-1.52, 0.41, 9.3, 10.0, 10.5], "r²SCAN+rVV10": [-1.65, 0.47, 8.7, 9.5, 10.1], "optB88-vdW": [-1.54, 0.39, 9.5, 10.1, 10.6], "RPBE": [-1.5, 0.42, 9.1, 9.9, 10.4], "bonds_at_the_saddle": "C–O 1.90 Å", "log10_prefactor": 13.6}, {"step": "HCHO* → HCHO(g)", "rev-vdW-DF2": [2.39, 2.39, -7.8, -3.4, -0.4], "r²SCAN+rVV10": [2.68, 2.68, -10.8, -5.9, -2.5], "optB88-vdW": [2.33, 2.33, -7.1, -2.9, 0.0], "RPBE": [1.57, 1.57, 1.0, 3.8, 5.8], "log10_prefactor": 17.6}]}, "the_precursor_alone": {"about": "One dose and purge of the precursor on the clean face at 400 °C, in rev-vdW-DF2's simulation.", "gases_given_off_less_taken_up_per_nm2": {"MoBr4(g)": -1.8, "Br2(g)": 0.088}, "left_on_each_nm2": {"Br*": 7.2}, "one_of_its_routes": "MoBr4(g) → Mo(s) + 4 Br*", "steps": [{"step": "MoBr4(g) → MoBr4*", "values": "as above"}, {"step": "MoBr4* → MoBr2* + 2 Br*, with no saddle by assumption", "values": "as above"}, {"step": "MoBr2* → MoBr* + Br*", "values": "as above"}, {"step": "MoBr* → Mo* + Br*", "values": "as above"}, {"step": "Mo* → Mo(s)", "values": "as above"}]}, "by_thermodynamics": {"about": "Each reactant's most favourable overall reaction by itself or with the film, whatever its rate, among the calculated solids and this network's gases, by rev-vdW-DF2's free energy at 300 °C.", "MoBr4": {"reaction": "Mo(s) + MoBr4(g) → 2 MoBr2(s)", "electronic energy, and free energy at 200, 300 and 400 °C with each gas at 1 bar, in eV": {"rev-vdW-DF2": [-2.62, -1.41, -1.17, -0.94], "r²SCAN+rVV10": [-2.61, -1.39, -1.16, -0.92], "optB88-vdW": [-2.76, -1.55, -1.31, -1.08], "RPBE": [-1.09, 0.12, 0.36, 0.59]}, "agreement": "The functionals disagree on the sign at 300 °C, where they differ by up to 1.67 eV, or 167% of its mean size."}, "HCHO": {"reaction": "5/2 Mo(s) + HCHO(g) → Mo2C(s) + 1/2 MoO2(s) + H2(g)", "electronic energy, and free energy at 200, 300 and 400 °C with each gas at 1 bar, in eV": {"rev-vdW-DF2": [-2.58, -2.44, -2.37, -2.32], "r²SCAN+rVV10": [-2.65, -2.51, -2.45, -2.39], "optB88-vdW": [-2.64, -2.5, -2.44, -2.39], "RPBE": [-1.71, -1.57, -1.51, -1.46]}, "agreement": "The functionals agree on the sign at 300 °C, where they differ by up to 0.94 eV, or 43% of its mean size."}}, "decomposition_in_the_gas": {"method": "Single points in Gaussian bases in our DFT code, on PBE0-D3(BJ) structures, for the single steps that a search with the learned potential OrbMol-v2 found likeliest. Saddles have transition-state theory's rates, and bonds that break without one a ceiling, from rejoining at every collision. The rates are for 10 Pa of the vapour in 100 Pa of N2, and are forward ones alone, so less is lost where the products rejoin. Surfaces, chains and routes of several steps aren't counted, and can be far faster. Against 5 measured rates of silanes' and aluminium alkyls' eliminations at high pressure, the rates were off by a mean factor of 18.1 in ωB97M-V, 19.8 in PBE0-D3(BJ) and 86.0 in r²SCAN-D4. As free-energy barriers, in ωB97M-V, 8 differences between them of over 0.2 eV (0.68 on average) were 29% off, and 100% had the right sign. So ωB97M-V missed our pass mark (tenfold, with differences under 50% off and 85% right in sign). No transition metal's rate was checked, nor the slowing at low pressure. These rates aren't in the simulation.", "MoBr4": {"fastest_at_400_°C": "MoBr4 → MoBr3 + Br", "log10 of a ceiling on the calculated channels' forward rate per second at 200, 300 and 400 °C": {"ωB97M-V": [-12.1, -7.7, -4.7], "PBE0-D3(BJ)": [-14.4, -9.6, -6.3], "r²SCAN-D4": [-16.7, -11.4, -7.8], "ωB97M(2)": [-14.8, -9.8, -6.5], "CCSD(T)": [-13.7, -9.0, -5.8]}}, "HCHO": {"fastest_at_400_°C": "HCHO → CO + H2", "log10 of the calculated channels' forward rate per second at 200, 300 and 400 °C": {"ωB97M-V": [-27.2, -20.6, -16.0], "PBE0-D3(BJ)": [-26.6, -20.1, -15.5], "r²SCAN-D4": [-25.1, -18.9, -14.5], "ωB97M(2)": [-28.1, -21.3, -16.5], "CCSD(T)": [-27.1, -20.5, -15.9]}}}}, "simulated_growth": {"about": "Simulated every 25 °C. Growth is the metal's atoms a nm² in the last cycle, and counts from 0.15. It's unlimited, as in chemical vapour deposition, if it's over 30 or if a dose of the precursor by itself still deposits over a quarter as much after 200 to 1,900 s of it, on the shared steps, which lack any traps or routes that this cycle's add. That deposit may then still be changing, by tenfold or more. What one reactant deposits otherwise is named at about that share, and etching is a net loss of the metal. Such rates assume an endless supply of gas. Self-limited growth needn't be saturated, since the cycle may clear the residues that stop a reactant by itself. A window is where growth is self-limited, the metal's share of the deposit is within 9 at.% of the film's, the precursor doesn't go on depositing with its residues, and no foreign solid is named. One is named only if it's favoured at the end of every dose (in unlimited growth, of the precursor's), among the elements and the incomplete set of compounds, nearly all binary, that were calculated. The face also has to hold over one atom a nm² of each of its foreign elements, even if only in whole ligands, so a solid may be favoured within a window too. Of several, the one that gains most for each of its atoms is named, though another may be more stable. Where the cycles swing, and no solid passes that test in all of them, one that passes it in over half of them is named. Wherever growth passed those tests as self-limited, up to five cycles were also run with the precursor's dose 100 times as long, and likewise with that of any co-reactant with Al or Zn. The precursor's part of a deposit is its metal, and that co-reactant's is all the rest. Unless that part was then under 4.5 atoms a nm², or under 7.5 times the usual growth, whole runs followed with the dose 10 and 100 times as long, and one that swings gives its mean. A rise from one length to the next is steep if each usual dose's length adds over 0.15 atoms a nm², and over a quarter of the usual growth. Growth doesn't count as self-limited where that part passes 45 atoms a nm² (80 for the precursor on a metal, with a co-reactant of Si or B, or with one of Al or Zn where the precursor alone deposits under 0.15) with or after a steep rise, even if it then levels off. Where the hundredfold dose gave under 45, but over 13.5 and over 22.5 times the usual growth, a dose 1,000 times as long was run too, which counts only if its own rise is steep. All those runs start from the clean face, which a longer dose can poison sooner, so a rise can be missed. The amounts are given up to 400 °C, and not for the further runs. All four functionals put every checked deposition from a halide, a carbonyl or RuO4 too far uphill, by about half of its enthalpy's mean size, so a lack of growth, or etching, may be false even where they agree.", "doubt": "At 525 °C in RPBE the deposit rises in step with the precursor's dose, though the precursor alone deposits almost nothing. That run has only the shared steps, and may crowd the precursor's own O, N or Si differently, so either result may be false. In rev-vdW-DF2 and r²SCAN+rVV10 the equations couldn't be integrated at some temperatures up to 400 °C, which count as giving no growth. Growth counts as self-limited at 550 to 575 °C in RPBE, but may not be saturated, since at up to 100 K less the deposit rises steeply with a longer dose. Near or below the simulated amounts of C*, DFT's layers rebuild the face or react, so their saturation is unsure, and a real face may go on reacting.", "rev-vdW-DF2": {"outcomes": {"50 to 200 °C": "no growth of Mo, with solid C favoured", "225 to 250 °C": "the equations couldn't be integrated", "275 to 425 °C": "no growth of Mo, with solid C favoured", "450 to 500 °C": "unlimited growth, with solid C favoured", "525 to 650 °C": "unlimited growth"}, "°C": [100, 150, 200, 300, 350, 400], "Mo in a cycle": [0, 0, 0, 0, 0, 0.032], "Mo from the precursor alone": [0, 0, 0, 0, 0.02, 0.054], "where_the_layer_swings_from_cycle_to_cycle_so_that_the_last_ones'_mean_is_given": "150 to 200 °C", "at_400_°C_where_the_cycles_give_no_growth": {"left_on_each_nm2": {"O*": 9.9, "C2*": 1.9, "C*": 0.47}, "most_limiting_step": "2 Br* → Br2(g), in the dose and purge of MoBr4. Its barrier on the bare face is 5.62 eV. Made ten times faster both ways, it raises the growth a few cycles later from 0.032 to 0.14, the most of 24 tried that pile up no residue. Over the last 20 of 200 more cycles the mean growth is 0.14 with that haste, and 0.032 without."}}, "r²SCAN+rVV10": {"outcomes": {"50 °C": "no growth of Mo, with solid MoBr2 favoured", "75 to 100 °C": "no growth of Mo, with solid C favoured", "125 to 175 °C": "no growth of Mo, with solid MoO2 favoured", "200 to 250 °C": "no growth of Mo, with solid C favoured", "275 °C": "the equations couldn't be integrated", "300 to 325 °C": "no growth of Mo, with solid C favoured", "350 to 550 °C": "no growth of Mo", "575 to 650 °C": "unlimited growth"}, "°C": [100, 150, 200, 250, 300, 350, 400], "Mo in a cycle": [0, 0, 0, 0, 0, 0, 0], "Mo from the precursor alone": [0, 0, 0, 0, 0, 0, 0], "where_the_layer_swings_from_cycle_to_cycle_so_that_the_last_ones'_mean_is_given": "200 to 250 °C", "at_400_°C_where_the_cycles_give_no_growth": {"left_on_each_nm2": {"O*": 14}}}, "optB88-vdW": {"outcomes": {"50 to 400 °C": "no growth of Mo, with solid C favoured", "425 to 450 °C": "no growth of Mo", "475 °C": "unlimited growth, with solid MoBr2 favoured", "500 to 650 °C": "unlimited growth"}, "°C": [100, 150, 200, 250, 300, 350, 400], "Mo in a cycle": [0, 0, 0, 0, 0, 0, 0.019], "Mo from the precursor alone": [0, 0, 0, 0, 0, 0.0088, 0.022], "at_400_°C_where_the_cycles_give_no_growth": {"left_on_each_nm2": {"O*": 13, "C2*": 0.66, "C*": 0.33}, "most_limiting_step": "2 Br* → Br2(g), in the dose and purge of MoBr4. Its barrier on the bare face is 5.60 eV. Made ten times faster both ways, it raises the growth a few cycles later from 0.019 to 0.086, the most of 25 tried that pile up no residue. Over the last 20 of 200 more cycles the mean growth is 0.086 with that haste, and 0.019 without."}}, "RPBE": {"outcomes": {"50 to 150 °C": "no growth of Mo, with solid MoBr2 favoured", "175 °C": "no growth of Mo", "200 to 475 °C": "no growth of Mo, with solid C favoured", "500 to 525 °C": "growth, with solid C favoured; the deposit rises steeply with a longer dose of MoBr4, to several layers", "550 to 575 °C": "self-limited growth, with solid C favoured", "600 to 650 °C": "etching, with solid C favoured"}, "°C": [100, 150, 200, 250, 300, 350, 400], "Mo in a cycle": [0, 0, 0, 0, 0, 0, 0], "Mo from the precursor alone": [0, 0, 0, 0, 0, -0.1, -1.0], "at_400_°C_where_the_cycles_give_no_growth": {"left_on_each_nm2": {"C2*": 6.8, "C*": 0.56}, "most_limiting_step": "C2* + O* → CCO*, in the dose and purge of HCHO. Its barrier on the bare face is 2.70 eV. Made ten times faster both ways, it raises the growth a few cycles later from -3.6e-07 to 3.9e-06, the most of 29 tried that pile up no residue. Over the last 20 of 200 more cycles the mean growth is 3.4e-06 with that haste, and -3.6e-07 without."}}, "rev-vdW-DF2, if every adsorbate crowds every other": {"50 to 300 °C": "no growth of Mo, with solid C favoured", "325 to 425 °C": "no growth of Mo", "450 to 650 °C": "unlimited growth"}, "rev-vdW-DF2, if a metal atom can join or leave the film with one halogen, as at a kink": {"50 to 200 °C": "no growth of Mo, with solid C favoured", "225 to 250 °C": "the equations couldn't be integrated", "275 to 425 °C": "no growth of Mo, with solid C favoured", "450 to 500 °C": "unlimited growth, with solid C favoured", "525 to 650 °C": "unlimited growth"}}, "one_simulated_cycle": {"about": "Cycle 13 of rev-vdW-DF2's simulation at 400 °C, on each nm². Only the largest amounts are given.", "doses": [{"dose": "MoBr4", "gases_given_off_less_taken_up": {"MoBr4(g)": -9.9, "MoOBr3(g)": 9.8, "Br2(g)": 2.5, "MoOBr4(g)": 0.049}, "left_after_its_purge": {"Br*": 5.0, "C2*": 1.9, "C*": 0.46}}, {"dose": "HCHO", "gases_given_off_less_taken_up": {"HCHO(g)": -80000, "H2(g)": 80000, "CO(g)": 80000, "C2H2(g)": 5.0, "Br2(g)": 2.5, "HBr(g)": 0.058, "Br(g)": 0.005}, "left_after_its_purge": {"O*": 9.9, "C2*": 1.9, "C*": 0.47}}]}, "simulated_window_up_to_400_°C": {"rev-vdW-DF2": "none", "r²SCAN+rVV10": "none", "optB88-vdW": "none", "RPBE": "none", "agreement": "No functional has one.", "rev-vdW-DF2, if every adsorbate crowds every other": "none", "rev-vdW-DF2, if a metal atom can join or leave the film with one halogen, as at a kink": "none"}}